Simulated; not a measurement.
{"formula": "LaRh2Si", "space_group": "Cmcm", "property": "optical response and colour of a metal", "method": {"name": "r²SCAN", "program": "dft", "known_error": "In our tests on 21 metals, its reflectance near 633 nm missed the measured one by 4 percentage points in the median, but by 19 to 28 in copper, TiN and AuAl₂, and in an earlier test by 38 in VN."}, "notes": ["The spectrum is that of independent particles, without local fields or spin–orbit coupling. The free electrons' damping isn't calculated, but taken as 0.1 eV. The transitions between bands are smeared by 0.1 eV, and their lifetimes, which would smooth peaks and dips, are left out.", "A reflectance is a flat surface's at normal incidence, and the colour is that of its mirror reflection in daylight. They and ε are means over polarisations. The film is free-standing and has that mean ε, and the sunlight is AM1.5G. The sphere is far smaller than the wavelength, and a value for a range is a mean over photon energy. The dip is the lowest clear local minimum from 390 to 750 nm, and its place is only rough.", "r²SCAN misplaces the f levels of La, so the transitions from or to them are unreliable.", "The lowest plasmon is taken as the first energy at which ε₁ rises through zero with an ε₂ under 2, or under 5 if that zero is sharp. The strongest peak of energy loss can lie far higher. Over 8 eV ε₁ often grazes zero, so the plasmon can be many eV wide, and another zero could have counted. Its energy hasn't been tested against measurement."], "caution": "The crystal's structure or ground state is in some doubt; see the notes after the results.", "values": {"unscreened_plasma_energy_of_free_electrons_eV": 3.23, "least_unscreened_plasma_energy_over_polarisations_eV": 2.4, "polarisation_of_plasmon_and_onset": "along b", "lowest_plasmon_eV": 14.04, "interband_onset_eV": null, "reflectance_percent": {"450 nm": 51, "550 nm": 51, "633 nm": 52, "650 nm": 53}, "permittivity_at_633_nm": {"ε1": 3.1, "ε2": 20}, "dip_in_reflectance": {"wavelength_nm": 410, "reflectance_percent": 47}, "interband_ε2": {"0.5 eV": 42, "0.75 eV": 31, "1 eV": 28, "1.25 eV": 32, "1.5 eV": 27, "2 eV": 20, "3 eV": 14, "5 eV": 7.2}, "colour_CIELAB": {"L*": 77, "a*": 0, "b*": 1, "C*": 1}, "sunlight_absorbed_by_an_opaque_piece_percent": 45, "daylight_through_a_10_nm_film_percent": 23, "width_of_hyperbolic_range_eV": 0.0, "absorption_of_a_small_sphere_in_water_um2_per_um3": {"400 to 700 nm": 14, "700 to 1350 nm": 4.6}, "mean_interband_ε2_from_800_to_2500_nm": 31}, "structure": {"cell": {"a": 4.096, "b": 17.99, "c": 4.091}, "sites": [["La", "4c", 0, 0.0971, 0.25], ["Rh", "4c", 0, 0.4509, 0.25], ["Rh", "4c", 0, 0.7506, 0.25], ["Si", "4c", 0, 0.3189, 0.25]], "relaxed_in": "r²SCAN", "starting_structure": "a guess, made by putting other elements into another crystal's structure, and relaxing or resizing it with learned potentials"}, "ground_state": {"method": "r²SCAN", "program": "dft", "energy_above_hull_meV_per_atom": 0, "magnetic_order": "none"}, "notes_on_the_results": {"notes": ["The free electrons' plasma energy is 3.23 eV (2.4 along a, 3.8 along b and 3.3 along c). The plasmon is given for light polarised along b, where the crystal conducts best. That polarisation's ε₁ first rises through zero at 1.00 eV, but with an ε₂ of 23 that is too damped to count as a plasmon. The lowest zero that is sharp, or has little loss, is the plasmon at 14.04 eV.", "For light polarised along b, the ε₂ of the transitions between bands is already over 1 at 0.3 eV, the lowest energy that is looked at, so no onset is given. A clear window, in which it stays under 1 just above the plasmon, is looked for only where the plasmon lies under 5 eV.", "At 633 nm, by axis, ε is 11 + 21i along a, 0.77 + 20i along b and −2.1 + 18i along c. Depending on the polarisation, it reflects 50% along a, 53% along b and 54% along c, a contrast of 5 points by the unrounded values.", "The absorption of a small sphere of it in water has no strong, clear peak between 0.5 and 5 eV, but rises to 64 μm² per μm³ by 5 eV. The sphere's plasmon needs ε₁ near −3.5 and a small ε₂.", "From 2.18 eV to 3.06 eV, ε₁ is negative for one polarisation and positive for another, and that is the widest of several such stretches. But to count as hyperbolic it has to be larger in size than ε₂ in both, and no such range is 0.05 eV wide. Within that stretch it comes nearest at 2.44 eV, where ε is 3.4 + 23i along a, −2.8 + 17i along b and 4.1 + 18i along c.", "The remaining notes are on the crystal's structure and ground state.", "Learned potentials relaxed some other structures of this formula and put them higher, and DFT didn't calculate them, so one may still be lower."]}, "run_times": {"this_property": ["r²SCAN single point with independent-particle optics (8 atoms, 432 k-points, 89 empty bands): 26 min on 4 vCPUs (AMD EPYC)."]}}